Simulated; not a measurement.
{"formula": "Au2GaSb", "space_group": "R3m", "property": "Mössbauer parameters", "of": {"nucleus": "197Au"}, "method": {"name": "r²SCAN", "program": "dft", "known_error": "Those of linear gold(I) were 11 to 38% too small, and those of square-planar gold(III) up to 1.9 mm/s off, most of all where the measured one is near zero."}, "notes": ["Spin–orbit coupling is left out, which can move the gradients at and beside Au and Sb. In our tests it moved some heavy elements' by next to nothing, and Bi's in Bi₂Se₃ by over half.", "The line was fitted to shifts from −1.47 to +2.45 mm/s, so one outside that range may be further off."], "values": {"sites": {"Au1": {"isomer_shift_mm_per_s": null, "quadrupole_splitting_mm_per_s": -1.3, "Vzz_1e21_V_per_m2": -12.3, "asymmetry": 0, "Vzz_axis": "along c (towards a neighbouring Au)"}, "Au2": {"isomer_shift_mm_per_s": null, "quadrupole_splitting_mm_per_s": -1.65, "Vzz_1e21_V_per_m2": -15.5, "asymmetry": 0, "Vzz_axis": "along c (towards a neighbouring Au)"}}}, "structure": {"cell": {"a": 3.931, "c": 19.135}, "sites": [["Au", "3a", 0, 0, 0], ["Au", "3a", 0, 0, 0.1481], ["Ga", "3a", 0, 0, 0.4049], ["Sb", "3a", 0, 0, 0.576]], "relaxed_in": "r²SCAN", "starting_structure": "a calculated one from the Alexandria database"}, "ground_state": {"method": "r²SCAN", "program": "dft", "energy_above_hull_meV_per_atom": 69, "magnetic_order": "none"}, "notes_on_the_results": {"notes": ["The parameters are for atoms at rest. Velocities are for the γ ray of 77.3 keV. The splitting has the sign of eQVzz, for the ground level's tabulated quadrupole moment Q of +547 mb (Stone, IAEA, INDC(NDS)-0833, 2021). A site's number counts its element's sites in the structure's order.", "At Au1 the isomer shift comes out as +3.52 mm/s.", "At Au2 the isomer shift comes out as +3.26 mm/s.", "By Löwdin's projections in the DFT code, Au1's d orbitals hold 9.59 electrons, and dxy + dx²−y² − (dxz + dyz)/2 − dz² is +0.02, with z along the axis of Vzz; Au2's d orbitals hold 9.63 electrons, and dxy + dx²−y² − (dxz + dyz)/2 − dz² is +0.05, with z along the axis of Vzz. These counts move charge from anions to cations, so they compare only between sites with like neighbours, and to about 0.03 electron. A positive imbalance makes Vzz more positive, but uneven p orbitals, which aren't counted, often outweigh it.", "The isomer shift is against a source in Pt, from the density at the nucleus by a straight line that is fitted to the measured shifts of 12 sites. It misses those by nearly a fifth of their range, so the shift isn't given as a value."]}, "run_times": {"this_property": ["r²SCAN single point with electric field gradients (4 atoms, 12,544 k-points): 3.3 min on 4 vCPUs (Intel Xeon).", "r²SCAN single point with electric field gradients on a coarser k-mesh as a check (4 atoms, 5,324 k-points): 2.3 min on 4 vCPUs (Intel Xeon).", "r²SCAN single point (4 atoms, 2,916 k-points): 40 s on 4 vCPUs (AMD EPYC).", "Together these used 25 vCPU-minutes."]}}